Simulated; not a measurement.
{"material": "amorphous SiO₂/largely crystalline HfO₂ with an oxide layer of 50% Ga and 50% Yb", "family": "dipole layers between amorphous silica and largely crystalline hafnia", "design": {"dopant": "Ga", "codopant": "Yb", "share": 50}, "added_cations_1e14_per_cm2": {"Ga": 3.63, "Yb": 3.63}, "method": "Learned potentials made this structure. NEP89 quenched the two films, and PET-MAD relaxed them, and then, with every mass set to 25 u, melted the middle of the stack at 5000 K, held it at 3200 K for 4.5 ps, cooled it to 1400 K in 9 ps and then to 100 K, and relaxed it. r²SCAN in VASP at 420 eV (PAW, Γ point, dipole correction) then relaxed it for up to 12 steps, towards 0.12 eV/Å. Atoms tagged 0 stayed where the potentials put them, and those tagged 2 moved as one body. A threshold shift is the vacuum step of a blank, which is the same stack with a layer of HfO₂, less this stack's. The learned potential is poor for open 4f shells, so it melted Lu in place of Yb, and only the DFT relaxation tells the two apart. There Yb is trivalent, with its 4f electrons held in the core, so their levels are left out of the gap. Our DFT code has no PAW file of Eu, Gd or Yb with 4f in the core, so VASP calculated these cells. The undoped ones are our DFT code's.", "check_against_measurements": "This method missed its check: for six elements, differences between mean shifts were 0.32 V off, where 0.25 was allowed and predicting no change gives 0.44. That supports a large change's direction, and not its size. The other quantities are unchecked. No measured shift was compared for Ga. No measured shift was compared for Yb.", "limits": "There is no silicon channel, gate metal or fixed charge, and the layer was put at the interface by hand. The potentials have no explicit long-range electrostatics. PET-MAD's energies favour large dipoles more than r²SCAN's do, so it probably exaggerates differences between layers. The slab's free faces can set its gap. The melt's height is fixed by an assumed volume for each oxide, which the added thickness mostly repeats.", "note": "This is one small glass. Its step scatters from glass to glass by 0.6 to 1.2 V, depending on the layer, so only the mean of many is a prediction. A state's shares are of its weight inside VASP's PAW spheres, and another division would give other shares.", "zero_of_the_shifts": "The blank only adds HfO₂ to HfO₂, which should shift nothing, yet its vacuum step lies 0.26 ± 0.05 V from that of the stack with no layer, for an unknown cause. So the zero of these shifts is unsure by about that much, and those from the blank were mostly more negative than the measured ones.", "threshold_shift_of_all_cells_V": {"mean": 0.029, "standard_error": 0.077, "cells": 128, "mean_from_the_stack_with_no_layer": 0.294}, "r2SCAN": {"vacuum_step_hafnia_less_silica_eV": -2.408, "slab_gap_eV": 3.817, "highest_filled_state_shares": {"O": 0.92, "Si": 0.0, "Hf": 0.01, "Yb": 0.07, "Ga": 0.0}, "lowest_empty_state_shares": {"O": 0.15, "Si": 0.0, "Hf": 0.84, "Yb": 0.0, "Ga": 0.01}, "threshold_shift_V": 0.584, "largest_force_left_eV_per_angstrom": 0.159, "dopants": {"Ga": {"effective_coordination_number": 4.15, "oxygen_bond_angstrom": 1.911, "share_of_its_oxygens_on_Si": 0.27, "share_of_its_oxygens_on_Hf": 0.6}, "Yb": {"effective_coordination_number": 4.68, "oxygen_bond_angstrom": 2.189, "share_of_its_oxygens_on_Si": 0.37, "share_of_its_oxygens_on_Hf": 0.63}}, "Si_O_Si_bridges": 41, "oxygens_on_one_Si": 14, "O_O_bonds": 0}, "structure_from_the_learned_potentials": {"cell_angstrom": [10.5, 10.5, 29.0], "elements": "O Si O O O O O O Si Si O O O Si O O O Si O O Si O O O Si Si O Si Si Si Si O O O O O O Si Si O Si O Si O O O O O Si Si O O O Si O O O Si O O Si O Si O O Si Si O O O O O Hf O O O Hf O O O O O O O O O Hf O Hf O O O O O O O Hf O O O O O Hf O Hf O O O Hf O Hf Hf Hf O O O Hf O Hf Hf O O O Hf Hf O Hf O Hf O O Hf O O O Hf O Hf Hf Hf O Hf O O O O O Yb Yb O Ga Ga O O O O Yb O O Ga Ga O Yb O", "tags": "11000011000111110101000110110001100010001001010111000100100101010110100021211122221122221212212211122111121222221212111121122122212211111212211111111111111111111111", "positions_angstrom": [[8.643, 4.189, 12.003], [0.8, 1.125, 9.354], [7.84, 9.416, 5.729], [8.157, 5.403, 7.518], [1.144, 0.239, 5.976], [3.814, 4.537, 5.716], [7.505, 6.467, 11.308], [6.552, 0.824, 9.849], [5.002, 1.686, 6.251], [2.759, 5.348, 6.679], [5.724, 2.92, 5.506], [3.269, 1.655, 11.196], [4.259, 10.02, 9.95], [5.593, 3.136, 14.208], [4.957, 7.456, 15.804], [5.078, 7.276, 12.173], [7.448, 3.324, 9.027], [8.846, 5.592, 11.272], [1.737, 1.59, 8.098], [1.183, 6.433, 19.136], [8.158, 5.497, 5.891], [0.932, 2.723, 5.778], [3.029, 6.828, 6.098], [9.288, 5.155, 9.774], [0.242, 7.876, 11.406], [9.995, 9.21, 8.781], [9.838, 8.502, 10.199], [8.598, 2.989, 13.061], [6.322, 9.556, 6.295], [4.019, 7.942, 6.713], [8.679, 4.283, 8.569], [5.354, 5.948, 10.031], [9.963, 6.546, 11.965], [1.177, 5.092, 6.578], [6.14, 9.698, 7.913], [0.122, 8.522, 5.733], [2.09, 4.136, 18.982], [4.744, 5.787, 8.575], [5.435, 4.437, 5.96], [9.903, 0.354, 8.831], [6.328, 7.42, 16.608], [5.652, 0.36, 5.635], [0.051, 3.935, 6.356], [7.283, 6.163, 16.133], [9.838, 3.474, 7.75], [5.195, 3.067, 10.233], [8.956, 8.503, 7.769], [1.609, 10.475, 10.3], [3.137, 0.047, 11.015], [6.177, 2.293, 9.208], [4.578, 7.365, 8.15], [5.369, 8.294, 5.881], [9.338, 4.465, 5.402], [6.086, 7.138, 10.97], [8.583, 6.984, 5.491], [2.973, 9.179, 6.622], [0.353, 2.041, 10.59], [1.333, 9.26, 6.58], [5.412, 1.902, 7.797], [5.53, 1.91, 15.29], [9.041, 8.372, 6.147], [6.418, 8.569, 10.238], [1.845, 1.586, 6.478], [0.2, 9.116, 12.493], [5.596, 4.886, 7.522], [4.055, 3.053, 11.42], [5.83, 9.885, 9.497], [3.397, 1.702, 6.069], [1.743, 7.471, 11.112], [3.217, 5.222, 8.262], [0.969, 8.95, 8.136], [6.674, 5.241, 5.261], [6.484, 7.807, 23.312], [9.723, 3.271, 14.166], [10.44, 6.069, 23.686], [0.991, 2.508, 16.292], [10.327, 7.812, 19.596], [9.587, 2.545, 20.063], [2.382, 9.565, 23.733], [5.187, 9.556, 23.682], [2.701, 4.31, 21.909], [10.482, 4.321, 21.722], [4.21, 5.954, 19.918], [4.141, 2.536, 20.042], [2.383, 6.059, 23.727], [7.957, 0.811, 21.921], [6.483, 0.808, 23.309], [7.629, 9.561, 23.739], [10.044, 3.91, 15.983], [10.488, 0.812, 21.726], [9.348, 8.132, 17.892], [10.433, 2.572, 23.676], [2.707, 0.81, 21.918], [10.472, 9.047, 15.241], [5.238, 7.802, 21.724], [7.96, 7.815, 21.928], [0.175, 0.556, 15.73], [8.709, 0.723, 15.458], [1.78, 1.242, 18.709], [5.23, 4.307, 21.716], [2.377, 2.564, 23.728], [2.933, 5.302, 16.731], [5.376, 0.868, 19.5], [9.159, 9.605, 20.052], [0.108, 0.674, 12.12], [10.49, 7.826, 21.733], [5.239, 4.539, 15.037], [7.954, 4.316, 21.916], [3.821, 6.059, 22.199], [7.624, 2.561, 23.727], [9.072, 6.065, 22.212], [1.233, 4.313, 23.306], [2.734, 9.905, 18.108], [5.236, 0.803, 21.721], [4.189, 0.798, 17.9], [5.186, 6.052, 23.678], [4.994, 7.955, 19.568], [10.349, 5.769, 15.751], [0.267, 4.574, 19.626], [8.14, 2.779, 18.558], [5.182, 2.56, 23.675], [4.91, 3.791, 17.685], [6.692, 2.442, 19.953], [1.239, 7.815, 23.316], [1.234, 0.814, 23.31], [7.123, 4.526, 18.601], [3.823, 9.56, 22.204], [7.629, 6.058, 23.737], [9.067, 2.565, 22.202], [6.45, 9.535, 19.38], [10.439, 9.573, 23.697], [3.817, 2.561, 22.198], [9.552, 0.704, 17.964], [9.375, 6.066, 20.141], [4.0, 9.727, 20.061], [8.04, 9.733, 18.155], [9.764, 4.018, 18.038], [6.479, 4.309, 23.304], [0.171, 0.675, 19.63], [9.076, 9.565, 22.216], [2.708, 7.812, 21.921], [5.41, 4.106, 19.61], [0.928, 0.778, 13.888], [1.161, 9.363, 19.356], [3.422, 7.923, 18.277], [2.752, 6.914, 14.068], [2.044, 10.085, 16.263], [1.905, 9.025, 14.068], [9.258, 7.488, 15.872], [8.878, 1.508, 12.454], [7.182, 1.525, 15.904], [6.409, 4.539, 16.684], [7.15, 3.095, 13.763], [2.999, 9.821, 12.426], [6.119, 7.153, 18.196], [3.194, 4.38, 11.446], [2.889, 2.787, 17.573], [4.694, 2.922, 12.922], [7.001, 1.076, 17.807], [2.832, 6.011, 18.413], [3.795, 6.128, 15.358], [7.874, 3.267, 16.45], [3.215, 6.37, 12.033], [7.269, 8.762, 16.471]]}, "structure_after_r2SCAN": {"cell_angstrom": [10.5, 10.5, 29.0], "elements": "O Si O O O O O O Si Si O O O Si O O O Si O O Si O O O Si Si O Si Si Si Si O O O O O O Si Si O Si O Si O O O O O Si Si O O O Si O O O Si O O Si O Si O O Si Si O O O O O Hf O O O Hf O O O O O O O O O Hf O Hf O O O O O O O Hf O O O O O Hf O Hf O O O Hf O Hf Hf Hf O O O Hf O Hf Hf O O O Hf Hf O Hf O Hf O O Hf O O O Hf O Hf Hf Hf O Hf O O O O O Yb Yb O Ga Ga O O O O Yb O O Ga Ga O Yb O", "tags": "11000011000111110101000110110001100010001001010111000100100101010110100021211122221122221212212211122111121222221212111121122122212211111212211111111111111111111111", "positions_angstrom": [[8.714, 4.195, 12.046], [0.8, 1.132, 9.344], [7.84, 9.416, 5.729], [8.157, 5.403, 7.518], [1.144, 0.239, 5.976], [3.814, 4.537, 5.716], [7.535, 6.418, 11.254], [6.584, 0.824, 9.847], [5.002, 1.686, 6.251], [2.759, 5.348, 6.679], [5.724, 2.92, 5.506], [3.311, 1.633, 11.271], [4.285, 10.036, 9.903], [5.753, 3.15, 14.199], [5.2, 7.541, 15.682], [5.181, 7.273, 12.228], [7.448, 3.324, 9.027], [8.898, 5.58, 11.269], [1.737, 1.59, 8.098], [1.434, 6.56, 19.046], [8.158, 5.497, 5.891], [0.932, 2.723, 5.778], [3.029, 6.828, 6.098], [9.324, 5.13, 9.776], [0.298, 7.877, 11.396], [9.995, 9.21, 8.781], [9.868, 8.518, 10.213], [8.769, 2.967, 13.07], [6.322, 9.556, 6.295], [4.019, 7.942, 6.713], [8.679, 4.283, 8.569], [5.292, 5.98, 10.064], [9.984, 6.568, 11.968], [1.177, 5.092, 6.578], [6.14, 9.698, 7.913], [0.122, 8.522, 5.733], [2.345, 4.266, 18.918], [4.744, 5.787, 8.575], [5.435, 4.437, 5.96], [9.903, 0.354, 8.831], [6.547, 7.503, 16.53], [5.652, 0.36, 5.635], [0.051, 3.935, 6.356], [7.515, 6.246, 16.062], [9.838, 3.474, 7.75], [5.191, 3.053, 10.218], [8.956, 8.503, 7.769], [1.642, 10.487, 10.299], [3.185, 0.039, 10.986], [6.186, 2.285, 9.197], [4.578, 7.365, 8.15], [5.369, 8.294, 5.881], [9.338, 4.465, 5.402], [6.131, 7.136, 10.975], [8.583, 6.984, 5.491], [2.973, 9.179, 6.622], [0.404, 2.054, 10.59], [1.333, 9.26, 6.58], [5.412, 1.902, 7.797], [5.662, 1.989, 15.351], [9.041, 8.372, 6.147], [6.441, 8.567, 10.241], [1.845, 1.586, 6.478], [0.325, 9.11, 12.496], [5.596, 4.886, 7.522], [4.122, 3.025, 11.459], [5.864, 9.886, 9.492], [3.397, 1.702, 6.069], [1.774, 7.423, 11.051], [3.217, 5.222, 8.262], [0.969, 8.95, 8.136], [6.674, 5.241, 5.261], [6.799, 7.938, 23.239], [9.897, 3.283, 14.167], [10.755, 6.199, 23.613], [1.252, 2.587, 16.247], [10.596, 7.941, 19.522], [9.871, 2.672, 20.011], [2.697, 9.695, 23.66], [5.502, 9.687, 23.609], [3.016, 4.44, 21.836], [10.796, 4.451, 21.65], [4.487, 6.08, 19.876], [4.445, 2.659, 19.982], [2.698, 6.189, 23.654], [8.272, 0.941, 21.848], [6.798, 0.938, 23.236], [7.944, 9.692, 23.666], [10.314, 3.978, 15.936], [10.803, 0.942, 21.653], [9.614, 8.247, 17.826], [10.748, 2.702, 23.604], [3.022, 0.94, 21.845], [10.714, 9.117, 15.255], [5.553, 7.932, 21.651], [8.274, 7.945, 21.855], [0.405, 0.628, 15.712], [8.914, 0.739, 15.525], [2.061, 1.366, 18.686], [5.545, 4.437, 21.643], [2.692, 2.694, 23.655], [3.209, 5.398, 16.666], [5.673, 0.983, 19.432], [9.436, 9.731, 19.986], [0.27, 0.656, 12.112], [10.804, 7.956, 21.66], [5.464, 4.609, 14.957], [8.268, 4.446, 21.843], [4.136, 6.189, 22.126], [7.939, 2.691, 23.654], [9.386, 6.195, 22.139], [1.548, 4.444, 23.233], [2.999, 10.035, 18.086], [5.551, 0.934, 21.648], [4.459, 0.916, 17.864], [5.501, 6.183, 23.605], [5.268, 8.074, 19.496], [10.587, 5.838, 15.68], [0.527, 4.698, 19.548], [8.417, 2.876, 18.509], [5.497, 2.69, 23.602], [5.19, 3.896, 17.651], [6.98, 2.562, 19.902], [1.554, 7.945, 23.243], [1.549, 0.944, 23.238], [7.418, 4.636, 18.563], [4.138, 9.69, 22.132], [7.944, 6.188, 23.664], [9.382, 2.695, 22.13], [6.725, 9.617, 19.271], [10.754, 9.703, 23.624], [4.132, 2.691, 22.125], [9.827, 0.838, 17.928], [9.666, 6.195, 20.082], [4.3, 9.853, 20.007], [8.312, 9.854, 18.051], [10.032, 4.112, 17.972], [6.794, 4.439, 23.231], [0.446, 0.794, 19.574], [9.39, 9.695, 22.144], [3.022, 7.943, 21.848], [5.714, 4.226, 19.554], [1.107, 0.798, 13.86], [1.428, 9.487, 19.309], [3.689, 8.06, 18.229], [2.909, 6.95, 14.023], [2.259, 10.19, 16.273], [2.088, 9.041, 14.072], [9.476, 7.551, 15.807], [9.05, 1.486, 12.477], [7.384, 1.625, 15.846], [6.665, 4.631, 16.632], [7.331, 2.985, 13.824], [3.09, 9.752, 12.369], [6.311, 7.206, 18.108], [3.253, 4.346, 11.56], [3.155, 2.891, 17.528], [4.886, 2.888, 12.903], [7.255, 1.185, 17.79], [3.098, 6.133, 18.338], [4.059, 6.175, 15.245], [8.123, 3.348, 16.413], [3.311, 6.383, 11.959], [7.502, 8.835, 16.432]]}, "run_times": ["melt and quench of 2 cells with the learned potential PET-MAD, 64 runs (164 atoms): 2,583 to 5,877 s each on 4 vCPUs (AMD EPYC, Intel Xeon).", "r²SCAN relaxation in VASP, 128 runs (164 atoms): 961 to 6,635 s each on 16 vCPUs (AMD EPYC, Intel Xeon).", "HSE06 single point in VASP, 4 runs (164 atoms): 1,147 to 1,885 s each on 16 vCPUs (AMD EPYC, Intel Xeon)."]}